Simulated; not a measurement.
{"formula": "K2NaPO4", "space_group": "I-4", "property": "spin–orbit splittings at the band edges", "method": {"name": "r²SCAN with spin–orbit coupling", "program": "dft", "known_error": "In our tests on 11 semiconductors with no atom heavier than tellurium, r²SCAN's split-off energies were typically 5% under the measured ones (in Carrier and Wei, arXiv:cond-mat/0403409), while its gaps are usually too narrow, and its spin splittings have had only one test against measurement (Sakano et al., arXiv:1205.3005)."}, "notes": ["The bands, and so the gap, were made self-consistent with spin–orbit coupling, with no atom moved.", "Coordinates of k are in the reciprocal axes of the conventional cell.", "The remaining notes are on the crystal's structure and ground state.", "The gap in r²SCAN is typically 20 to 30% too narrow, by our tests."], "structure": {"cell": {"a": 5.919, "c": 7.05}, "sites": [["K", "2a", 0, 0, 0], ["K", "2c", 0, 0.5, 0.25], ["Na", "2b", 0, 0, 0.5], ["P", "2d", 0, 0.5, 0.75], ["O", "8g", 0.1238, 0.3232, 0.6252]], "relaxed_in": "r²SCAN", "starting_structure": "a calculated one from the Alexandria database"}, "values": {"r²SCAN_gap_without_the_coupling_eV": 4.86, "r²SCAN_gap_with_the_coupling_eV": 4.86, "valence_top_at": "zone-boundary point k = (0.5, 0.5, 0)", "conduction_bottom_at": "Γ", "valence_spin_splitting_meV": 0, "valence_spin_splitting_coefficient_α_eV_Å": "under 0.05", "conduction_spin_splitting_meV": 0, "conduction_spin_splitting_coefficient_α_eV_Å": "under 0.05"}, "ground_state": {"method": "r²SCAN", "program": "dft", "energy_above_hull_meV_per_atom": 31, "magnetic_order": "none"}, "notes_on_the_results": {"notes": ["Without the coupling, the valence edge at the zone-boundary point k = (0.5, 0.5, 0) has three levels within 217 meV. With it, the second pair of levels there lies 103 meV lower than the first, and the third 218 meV lower. The closest fit to one threefold level has a split-off energy of 17 meV. That doesn't count as a value, since unrelated levels can fit so small an energy by chance.", "Without the coupling, the conduction edge isn't a threefold level that lies clear of the other bands, so it gets no split-off energy.", "Spins at the valence edge: the band's two branches lie within 1 meV of each other. Near the zone-boundary point k = (0.5, 0.5, 0) they have no splitting that is linear in k, or one with a coefficient under 0.05 eV Å. The fit gives about 0.012, which is too small to be resolved here.", "Spins at the conduction edge: the band's two branches lie within 1 meV of each other. Near Γ they have no splitting that is linear in k, or one with a coefficient under 0.05 eV Å."]}, "run_times": {"this_property": ["r²SCAN+SOC single point with band energies (8 atoms, 72 k-points, with a search for the band edges over many further k-points): 19 s on 16 vCPUs (Intel Xeon)."]}}